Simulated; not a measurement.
{"material": "amorphous Si₈₉La₁₁ oxynitride with 21% N", "nominal_atomic_percent": {"La": 3.99, "N": 13.39, "O": 50.38, "Si": 32.24}, "how_its_cells_were_made": "The learned potential PET-MAD-S 1.6 cooled 6 melts of about 102 atoms (starting temperature 3800 to 4400 K) at 85 to 96 K/ps, with its pressure corrected to DFT's, to 45% of their starting temperature, and then to 300 K in a few ps. VASP, in r²SCAN+rVV10 without spin, then relaxed each glass's atoms and volume at 0 K. Springs kept the hot anions from pairing. So fast a quench leaves more disorder than a real glass has, and the composition may really crystallise or unmix.", "cell": "Number 1 of 6. One cell's values scatter about the glass's.", "atoms_in_the_cell": {"La": 4, "N": 14, "O": 51, "Si": 33}, "structure": {"method": "A learned potential's quench, last relaxed in r²SCAN+rVV10 by our DFT code.", "cubic_cell_side_angstrom": 11.087, "positions_angstrom": {"La": [[3.74, 10.15, 5.29], [2.28, 10.94, 1.76], [5.13, 10.93, 8.98], [6.91, 9.64, 2.1]], "N": [[1.97, 8.82, 6.74], [0.24, 4.26, 9.65], [10.28, 0.14, 7.04], [8.35, 9.37, 6.22], [7.36, 5.97, 1.57], [8.72, 0.79, 0.93], [4.68, 2.12, 8.41], [2.12, 6.38, 3.01], [3.25, 9.15, 9.46], [0.72, 6.01, 7.33], [10.02, 8.71, 8.48], [2.4, 6.46, 9.35], [3.8, 1.93, 1.43], [3.46, 4.26, 8.09]], "O": [[9.57, 4.54, 0.47], [2.61, 4.33, 1.41], [6.39, 1.09, 2.24], [8.89, 4.36, 8.65], [0.71, 2.06, 5.48], [9.95, 10.73, 9.91], [0.71, 6.99, 5.19], [3.24, 8.91, 3.17], [7.37, 3.27, 1.01], [9.3, 7.95, 0.17], [0.65, 2.09, 8.19], [8.89, 4.19, 2.95], [4.87, 6.97, 2.42], [9.37, 6.91, 6.43], [6.83, 5.52, 6.64], [7.57, 3.44, 5.12], [2.54, 0.8, 4.02], [6.74, 8.24, 0.24], [0.41, 4.16, 2.84], [10.39, 10.46, 4.53], [4.65, 10.5, 1.11], [5.14, 3.71, 5.91], [0.08, 10.91, 2.01], [5.1, 6.55, 8.39], [6.25, 5.45, 4.07], [0.81, 8.37, 10.55], [7.38, 2.31, 7.47], [8.34, 0.85, 5.29], [10.3, 4.78, 5.16], [6.12, 1.26, 10.97], [3.2, 2.17, 6.11], [3.35, 10.86, 7.46], [8.18, 6.01, 10.16], [8.98, 1.92, 9.55], [7.54, 7.62, 8.12], [10.59, 6.43, 9.64], [5.1, 4.36, 2.08], [1.09, 10.49, 8.73], [9.6, 2.64, 6.82], [0.11, 1.75, 10.83], [4.49, 3.9, 10.69], [2.42, 2.55, 10.01], [0.54, 8.7, 3.08], [5.9, 10.47, 6.85], [6.13, 9.73, 4.38], [2.95, 7.77, 0.77], [3.23, 6.44, 6.62], [2.5, 3.6, 4.03], [5.91, 7.95, 6.21], [10.38, 6.42, 3.17], [9.0, 9.26, 2.72]], "Si": [[7.37, 1.66, 0.99], [0.91, 5.65, 8.99], [8.66, 2.84, 8.33], [5.08, 0.95, 1.19], [1.79, 7.2, 6.58], [6.31, 6.87, 7.36], [6.64, 9.41, 5.87], [7.82, 7.08, 0.23], [9.74, 1.01, 10.75], [10.43, 9.88, 2.98], [6.4, 4.57, 5.41], [3.82, 3.17, 9.41], [3.61, 5.94, 8.16], [5.89, 5.71, 2.49], [0.69, 7.19, 3.49], [2.23, 2.18, 4.82], [2.44, 7.97, 10.31], [1.97, 4.62, 2.85], [10.62, 10.33, 8.48], [9.58, 5.05, 10.0], [10.22, 4.84, 3.52], [4.19, 3.04, 7.06], [4.02, 3.57, 1.14], [10.38, 8.04, 10.07], [2.4, 9.73, 8.12], [8.28, 4.51, 1.46], [9.34, 10.67, 5.71], [0.85, 2.69, 9.72], [8.86, 8.16, 7.35], [11.04, 1.67, 6.84], [10.66, 6.03, 6.11], [8.1, 2.25, 6.0], [3.33, 7.52, 2.34]]}}, "density": {"method": "The volume that VASP's r²SCAN+rVV10 gave after the learned potential's quench.", "known_error": "It was 4% from the measured density (root mean square) in 45 oxide glasses and dense films.", "g_per_cm3": 3.04}, "thermal_conductivity": {"method": "Calculated by the harmonic theory of Allen and Feldman, in r²SCAN+rVV10 without spin, by our plane-wave PAW DFT code. That relaxed the cell's atoms again at its volume, to 0.003 eV/Å, and found its force constants by perturbation theory, at 500 eV and Γ. They were interpolated to 4×4×4 wavevectors, with the long-ranged forces of the Born charges. A mode's diffusivity sums its couplings to the others by the heat flux, and we gave that sum's delta function a Gaussian's standard deviation of 1.5 meV, which is four spacings of the lower half of the modes. The modes have Bose–Einstein statistics, and the structure is frozen at every temperature. Anharmonicity, the long free paths of sound waves, any electrons' heat and a film's interfaces are left out.", "known_error": "It usually reads low, and it failed its check on films. For about 55 bulk oxide glasses at room temperature, it gave a median 0.8 of the measured value, and 0.65 to 1.1 for eight in ten. About a quarter of those were measured as diffusivities, which we multiplied by our own heat capacities. For 19 oxide and nitride films the median was 0.8 too, but that range was 0.5 to 1.6, and it predicted the changes between one laboratory's films no better than assuming none. In–Zn and In–Ga–Zn oxides read 0.45 to 0.75, and no oxide of Hf or Zr could be checked. Other temperatures are nearly unchecked, and the cold values can be much lower still, as Si₃N₄'s was at 100 K.", "at_300_k_w_per_m_k": 0.82, "along_x_y_and_z_at_300_k_w_per_m_k": [0.898, 0.801, 0.762], "by_temperature_w_per_m_k": {"100 K": 0.381, "150 K": 0.546, "200 K": 0.665, "250 K": 0.753, "300 K": 0.82, "400 K": 0.914, "500 K": 0.974, "600 K": 1.01}}, "dielectric_response": {"method": "Perturbation theory in r²SCAN+rVV10 by our DFT code, on a shifted 2×2×2 mesh, with the ions' part from the harmonic modes at Γ. One soft mode can dominate that part in a cell.", "known_error": "These weren't themselves checked against measurements. In 356 oxide cells both constants were a median 2% above those of a method in VASP, whose static constant erred by about 25% against measured oxides. That one was 1.6 to 1.8 times too high for five of nine films with much La or Zr, and only 0.4 to 0.6 of the four highest measured constants, those of Nb₂O₅, SrTa₂O₆, LaLuO₃ and a bismuth borate.", "electronic_dielectric_constant": 2.82, "static_dielectric_constant": 7.78, "mean_born_charges_e": {"La": 3.91, "N": -2.1, "O": -1.8, "Si": 3.2}}, "run_times": ["r²SCAN+rVV10 relaxation, perturbation theory with a field and Allen–Feldman sums in our DFT code (102 atoms): 480 s on 16 vCPUs (AMD EPYC)."]}